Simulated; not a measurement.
{"material": "In₀.₁₈₇₅Al₀.₀₆₂₅Ga₀.₇₅As₀.₄₃₇₅P₀.₅₆₂₅/Ge on Ge(110)", "family": "junctions between semiconductors of different families", "design": {"substrate": "Ge", "face": "110", "first": "In0.1875Al0.0625Ga0.75As0.4375P0.5625", "second": "Ge"}, "junction": "In₀.₁₈₇₅Al₀.₀₆₂₅Ga₀.₇₅As₀.₄₃₇₅P₀.₅₆₂₅/Ge on Ge(110)", "substrate": "Ge", "face": "110", "method": "VASP. Each layer is strained to the substrate's lattice and relaxed in r²SCAN+rVV10. Its band edges are HSE06's, plus the shift that spin–orbit coupling gives the valence edge in r²SCAN. A superlattice of the two, relaxed in r²SCAN, lines them up. An alloy's conduction edge is the centre of its lowest unfolded valley. Its valence edge comes from the centre of its cell's three top levels, split again by the standard three-band formula, with its parents' calculated splitting under this strain and the cell's own strength of spin–orbit coupling.", "check_against_measurements": {"summary": "Against 14 measured junctions between families, the barrier for holes missed by 0.38 eV on average and by up to 0.75. Ten have germanium or its tin alloy as one side, six of them from one laboratory, and all ten steps came out too large in size. Only two join a III–V to a II–VI, and both came out about 0.2 eV too small. The other two, with silicon and copper chloride, came out 0.6 eV too small, and silicon-rich layers were left out of these rules after that was seen. Ten were measured on (001), where the offset depends on the interface's make-up, and all were calculated on (110). Barriers for electrons missed by 0.34 on average, their changes were no better than predicting none, and the gaps weren't scored.", "properties": {"barrier for holes": {"bar": "missed, with values 0.38 eV off on average against a bar of 0.34, though its error in a change is 0.17 where predicting no change has 0.49", "least_change_taken_as_resolved": "0.65 eV"}}, "failed": {"barrier for electrons": "an error in a change of 0.34 eV, against a bar of 0.17 and 0.33 for predicting no change"}}, "limits": "The atoms are at rest and the interfaces abrupt. Each layer is taken as coherent and uniform, whether or not it could be grown so. This method's gaps are mostly too small, by up to about 0.3 eV in cubic III–V compounds, 0.5 in cubic II–VI ones and 0.9 in ZnO, so it can close a narrow gap that is really open. Real interfaces between families mix and dope each other, which is left out. Against the centre of the top levels in cells of 256 atoms, in r²SCAN without spin–orbit coupling, an alloy's valence edge was mostly within 0.04 eV, but up to 0.12 too low in alloys of very unlike anions, whose highest, partly localised level lay up to 0.18 above it. The small cell also mixes the valleys, so the conduction edge can lie 0.3 eV above the cell's lowest level, and is then uncertain by about 0.1.", "definition": "A barrier is the step in energy that a carrier meets in passing from the first layer into the second, as the mean of the superlattice's two interfaces. For electrons it is the second layer's conduction edge less the first's, and for holes the first layer's valence edge less the second's.", "barriers_eV": {"HSE06": {"electrons": -0.156, "holes": -0.799}, "HSE06 with spin–orbit coupling": {"electrons": -0.156, "holes": -0.844}}, "alignment_as_calculated": "of type I, with both carriers in the second layer, though its smaller barrier is near enough to zero for the method's error to change the type", "first_layer": {"material": "In0.1875Al0.0625Ga0.75As0.4375P0.5625", "cell": "one special quasirandom structure of 32 atoms", "unstrained_a_by_Vegards_law_A": 5.614, "mean_strain_in_plane_percent": 0.64, "strain_along_growth_axis_percent": -0.36, "mean_tensile_stress_in_plane_GPa": 1.1, "mean_bond_lengths_A": {"Al–As": 2.469, "Al–P": 2.367, "Ga–As": 2.452, "Ga–P": 2.385, "In–As": 2.59, "In–P": 2.526}, "band_gap_eV": {"HSE06": 1.766, "HSE06 with spin–orbit coupling": 1.716}, "HSE06_valleys_above_conduction_edge_eV": {"Γ": [0.0], "L": [0.2, 0.22, 0.27, 0.32], "X": [0.34, 0.35, 0.29], "Δ": [0.35, 0.35, 0.31]}, "splitting_of_top_two_valence_bands_from_its_parents_under_this_strain_eV": 0.05, "small_cells_own_highest_level_above_the_valence_edge_eV": 0.008, "structure_before_relaxing": {"cell_A": [[7.99, 0.0, 0.0], [0.0, 11.3, 0.0], [0.0, 0.0, 7.909]], "symbols": ["Al", "P", "In", "P", "In", "As", "Ga", "As", "Ga", "P", "Ga", "As", "In", "P", "Ga", "As", "Ga", "P", "Ga", "P", "Ga", "As", "Ga", "P", "Ga", "P", "Ga", "P", "Ga", "As", "Ga", "As"], "positions_A": [[0.0, 0.0, 0.989], [0.0, 1.412, 2.966], [1.998, 2.825, 2.966], [1.998, 4.238, 0.989], [0.0, 0.0, 4.943], [0.0, 1.412, 6.92], [1.998, 2.825, 6.92], [1.998, 4.238, 4.943], [0.0, 5.65, 0.989], [0.0, 7.062, 2.966], [1.998, 8.475, 2.966], [1.998, 9.888, 0.989], [0.0, 5.65, 4.943], [0.0, 7.062, 6.92], [1.998, 8.475, 6.92], [1.998, 9.888, 4.943], [3.995, 0.0, 0.989], [3.995, 1.412, 2.966], [5.993, 2.825, 2.966], [5.993, 4.238, 0.989], [3.995, 0.0, 4.943], [3.995, 1.412, 6.92], [5.993, 2.825, 6.92], [5.993, 4.238, 4.943], [3.995, 5.65, 0.989], [3.995, 7.062, 2.966], [5.993, 8.475, 2.966], [5.993, 9.888, 0.989], [3.995, 5.65, 4.943], [3.995, 7.062, 6.92], [5.993, 8.475, 6.92], [5.993, 9.888, 4.943]]}, "structure_after_relaxing": {"cell_A": [[7.99, 0.0, 0.0], [0.0, 11.3, 0.0], [0.0, 0.0, 7.911]], "symbols": ["Al", "P", "In", "P", "In", "As", "Ga", "As", "Ga", "P", "Ga", "As", "In", "P", "Ga", "As", "Ga", "P", "Ga", "P", "Ga", "As", "Ga", "P", "Ga", "P", "Ga", "P", "Ga", "As", "Ga", "As"], "positions_A": [[-0.073, -0.012, 1.023], [-0.124, 1.446, 2.858], [2.019, 2.777, 2.887], [1.996, 4.362, 0.928], [-0.013, 0.023, 4.919], [-0.012, 1.531, 7.031], [2.034, 2.883, 7.006], [2.084, 4.255, 5.009], [-0.021, 5.672, 0.981], [-0.008, 7.12, 2.858], [2.032, 8.38, 2.926], [2.0, 9.913, 1.013], [-0.066, 5.701, 4.949], [-0.019, 7.144, 7.029], [1.99, 8.44, 6.962], [2.081, 9.794, 4.924], [4.065, -0.041, 1.022], [4.101, 1.329, 2.948], [5.955, 2.832, 2.93], [5.979, 4.278, 1.006], [4.022, -0.009, 4.919], [4.009, 1.411, 6.952], [5.955, 2.918, 6.947], [5.903, 4.173, 4.916], [4.006, 5.624, 1.019], [4.014, 7.02, 2.934], [5.97, 8.417, 2.884], [5.99, 9.876, 0.999], [4.061, 5.663, 4.903], [4.026, 7.042, 6.945], [6.009, 8.474, 7.008], [5.92, 9.764, 4.939]]}}, "second_layer": {"material": "Ge", "cell": "four atoms", "unstrained_a_by_Vegards_law_A": 5.65, "mean_strain_in_plane_percent": 0.0, "strain_along_growth_axis_percent": -0.0, "mean_tensile_stress_in_plane_GPa": -0.1, "mean_bond_lengths_A": {"Ge–Ge": 2.447}, "band_gap_eV": {"HSE06": 0.812, "HSE06 with spin–orbit coupling": 0.716}, "HSE06_valleys_above_conduction_edge_eV": {"L": [-0.0, -0.0, 0.0, 0.0], "Γ": [0.09], "Δ": [0.24, 0.24, 0.24], "X": [0.44, 0.44, 0.44]}, "r2SCAN_splitting_of_top_two_valence_bands_eV": 0.0, "structure_before_relaxing": {"cell_A": [[3.995, 0.0, 0.0], [0.0, 5.65, 0.0], [0.0, 0.0, 3.995]], "symbols": ["Ge", "Ge", "Ge", "Ge"], "positions_A": [[0.0, 0.0, 0.999], [0.0, 1.412, 2.996], [1.998, 2.825, 2.996], [1.998, 4.238, 0.999]]}, "structure_after_relaxing": {"cell_A": [[3.995, 0.0, 0.0], [0.0, 5.65, 0.0], [0.0, 0.0, 3.995]], "symbols": ["Ge", "Ge", "Ge", "Ge"], "positions_A": [[0.0, 0.0, 0.999], [0.0, 1.412, 2.996], [1.998, 2.825, 2.996], [1.998, 4.238, 0.999]]}}, "superlattice_before_relaxing": {"cell_A": [[7.99, 0.0, 0.0], [0.0, 11.3, 0.0], [0.0, 0.0, 31.802]], "symbols": ["Al", "P", "In", "P", "In", "As", "Ga", "As", "Ga", "P", "Ga", "As", "In", "P", "Ga", "As", "Ga", "P", "Ga", "P", "Ga", "As", "Ga", "P", "Ga", "P", "Ga", "P", "Ga", "As", "Ga", "As", "Al", "P", "In", "P", "In", "As", "Ga", "As", "Ga", "P", "Ga", "As", "In", "P", "Ga", "As", "Ga", "P", "Ga", "P", "Ga", "As", "Ga", "P", "Ga", "P", "Ga", "P", "Ga", "As", "Ga", "As", "Ge", "Ge", "Ge", "Ge", "Ge", "Ge", "Ge", "Ge", "Ge", "Ge", "Ge", "Ge", "Ge", "Ge", "Ge", "Ge", "Ge", "Ge", "Ge", "Ge", "Ge", "Ge", "Ge", "Ge", "Ge", "Ge", "Ge", "Ge", "Ge", "Ge", "Ge", "Ge", "Ge", "Ge", "Ge", "Ge", "Ge", "Ge", "Ge", "Ge", "Ge", "Ge", "Ge", "Ge", "Ge", "Ge", "Ge", "Ge", "Ge", "Ge", "Ge", "Ge", "Ge", "Ge", "Ge", "Ge", "Ge", "Ge", "Ge", "Ge", "Ge", "Ge", "Ge", "Ge"], "positions_A": [[7.917, 11.288, 1.023], [7.866, 1.446, 2.858], [2.019, 2.777, 2.887], [1.996, 4.362, 0.928], [7.977, 0.023, 4.919], [7.978, 1.531, 7.031], [2.034, 2.883, 7.006], [2.084, 4.255, 5.009], [7.969, 5.672, 0.981], [7.982, 7.12, 2.858], [2.032, 8.38, 2.926], [2.0, 9.913, 1.013], [7.924, 5.701, 4.949], [7.971, 7.144, 7.029], [1.99, 8.44, 6.962], [2.081, 9.794, 4.924], [4.065, 11.259, 1.022], [4.101, 1.329, 2.948], [5.955, 2.832, 2.93], [5.979, 4.278, 1.006], [4.022, 11.291, 4.919], [4.009, 1.411, 6.952], [5.955, 2.918, 6.947], [5.903, 4.173, 4.916], [4.006, 5.624, 1.019], [4.014, 7.02, 2.934], [5.97, 8.417, 2.884], [5.99, 9.876, 0.999], [4.061, 5.663, 4.903], [4.026, 7.042, 6.945], [6.009, 8.474, 7.008], [5.92, 9.764, 4.939], [7.917, 11.288, 8.934], [7.866, 1.446, 10.769], [2.019, 2.777, 10.798], [1.996, 4.362, 8.839], [7.977, 0.023, 12.83], [7.978, 1.531, 14.942], [2.034, 2.883, 14.917], [2.084, 4.255, 12.92], [7.969, 5.672, 8.892], [7.982, 7.12, 10.769], [2.032, 8.38, 10.837], [2.0, 9.913, 8.924], [7.924, 5.701, 12.86], [7.971, 7.144, 14.94], [1.99, 8.44, 14.873], [2.081, 9.794, 12.835], [4.065, 11.259, 8.933], [4.101, 1.329, 10.859], [5.955, 2.832, 10.841], [5.979, 4.278, 8.917], [4.022, 11.291, 12.83], [4.009, 1.411, 14.863], [5.955, 2.918, 14.858], [5.903, 4.173, 12.827], [4.006, 5.624, 8.93], [4.014, 7.02, 10.845], [5.97, 8.417, 10.795], [5.99, 9.876, 8.91], [4.061, 5.663, 12.814], [4.026, 7.042, 14.856], [6.009, 8.474, 14.919], [5.92, 9.764, 12.85], [7.99, 0.0, 16.821], [7.99, 1.412, 18.818], [1.998, 2.825, 18.818], [1.998, 4.238, 16.821], [7.99, 0.0, 20.816], [7.99, 1.412, 22.813], [1.998, 2.825, 22.813], [1.998, 4.238, 20.816], [7.99, 0.0, 24.811], [7.99, 1.412, 26.809], [1.998, 2.825, 26.809], [1.998, 4.238, 24.811], [7.99, 0.0, 28.806], [7.99, 1.412, 30.804], [1.998, 2.825, 30.804], [1.998, 4.238, 28.806], [7.99, 5.65, 16.821], [7.99, 7.062, 18.818], [1.998, 8.475, 18.818], [1.998, 9.888, 16.821], [7.99, 5.65, 20.816], [7.99, 7.062, 22.813], [1.998, 8.475, 22.813], [1.998, 9.888, 20.816], [7.99, 5.65, 24.811], [7.99, 7.062, 26.809], [1.998, 8.475, 26.809], [1.998, 9.888, 24.811], [7.99, 5.65, 28.806], [7.99, 7.062, 30.804], [1.998, 8.475, 30.804], [1.998, 9.888, 28.806], [3.995, 0.0, 16.821], [3.995, 1.412, 18.818], [5.993, 2.825, 18.818], [5.993, 4.238, 16.821], [3.995, 0.0, 20.816], [3.995, 1.412, 22.813], [5.993, 2.825, 22.813], [5.993, 4.238, 20.816], [3.995, 0.0, 24.811], [3.995, 1.412, 26.809], [5.993, 2.825, 26.809], [5.993, 4.238, 24.811], [3.995, 0.0, 28.806], [3.995, 1.412, 30.804], [5.993, 2.825, 30.804], [5.993, 4.238, 28.806], [3.995, 5.65, 16.821], [3.995, 7.062, 18.818], [5.993, 8.475, 18.818], [5.993, 9.888, 16.821], [3.995, 5.65, 20.816], [3.995, 7.062, 22.813], [5.993, 8.475, 22.813], [5.993, 9.888, 20.816], [3.995, 5.65, 24.811], [3.995, 7.062, 26.809], [5.993, 8.475, 26.809], [5.993, 9.888, 24.811], [3.995, 5.65, 28.806], [3.995, 7.062, 30.804], [5.993, 8.475, 30.804], [5.993, 9.888, 28.806]]}, "superlattice_after_relaxing": {"cell_A": [[7.99, 0.0, 0.0], [0.0, 11.3, 0.0], [0.0, 0.0, 31.802]], "symbols": ["Al", "P", "In", "P", "In", "As", "Ga", "As", "Ga", "P", "Ga", "As", "In", "P", "Ga", "As", "Ga", "P", "Ga", "P", "Ga", "As", "Ga", "P", "Ga", "P", "Ga", "P", "Ga", "As", "Ga", "As", "Al", "P", "In", "P", "In", "As", "Ga", "As", "Ga", "P", "Ga", "As", "In", "P", "Ga", "As", "Ga", "P", "Ga", "P", "Ga", "As", "Ga", "P", "Ga", "P", "Ga", "P", "Ga", "As", "Ga", "As", "Ge", "Ge", "Ge", "Ge", "Ge", "Ge", "Ge", "Ge", "Ge", "Ge", "Ge", "Ge", "Ge", "Ge", "Ge", "Ge", "Ge", "Ge", "Ge", "Ge", "Ge", "Ge", "Ge", "Ge", "Ge", "Ge", "Ge", "Ge", "Ge", "Ge", "Ge", "Ge", "Ge", "Ge", "Ge", "Ge", "Ge", "Ge", "Ge", "Ge", "Ge", "Ge", "Ge", "Ge", "Ge", "Ge", "Ge", "Ge", "Ge", "Ge", "Ge", "Ge", "Ge", "Ge", "Ge", "Ge", "Ge", "Ge", "Ge", "Ge", "Ge", "Ge", "Ge", "Ge"], "positions_A": [[7.91, 11.209, 0.999], [7.86, 1.356, 2.842], [2.023, 2.675, 2.855], [1.995, 4.28, 0.897], [7.975, -0.071, 4.903], [7.973, 1.433, 7.016], [2.029, 2.786, 6.98], [2.078, 4.156, 4.978], [7.961, 5.589, 0.962], [7.978, 7.021, 2.851], [2.033, 8.266, 2.915], [2.005, 9.851, 1.037], [7.921, 5.607, 4.943], [7.966, 7.049, 7.019], [1.984, 8.342, 6.939], [2.077, 9.697, 4.902], [4.063, 11.232, 0.992], [4.099, 1.226, 2.964], [5.942, 2.731, 2.935], [5.974, 4.197, 1.029], [4.018, 11.19, 4.92], [4.005, 1.315, 6.942], [5.951, 2.819, 6.927], [5.9, 4.081, 4.908], [4.007, 5.586, 0.964], [4.01, 6.907, 2.933], [5.96, 8.308, 2.862], [5.974, 9.801, 0.992], [4.055, 5.564, 4.899], [4.019, 6.947, 6.933], [6.005, 8.378, 6.98], [5.917, 9.669, 4.91], [7.915, 11.192, 8.917], [7.862, 1.345, 10.757], [2.013, 2.679, 10.777], [1.994, 4.261, 8.812], [7.974, -0.098, 12.811], [7.985, 1.473, 14.888], [2.047, 2.814, 14.916], [2.081, 4.16, 12.899], [7.968, 5.572, 8.875], [7.979, 7.016, 10.753], [2.026, 8.275, 10.801], [1.995, 9.815, 8.896], [7.924, 5.604, 12.854], [7.987, 7.093, 14.919], [1.992, 8.415, 14.879], [2.081, 9.687, 12.791], [4.06, 11.16, 8.916], [4.099, 1.233, 10.836], [5.953, 2.736, 10.795], [5.977, 4.181, 8.883], [4.025, 11.166, 12.785], [4.007, 1.34, 14.783], [5.947, 2.856, 14.807], [5.903, 4.077, 12.768], [4.003, 5.523, 8.912], [4.012, 6.921, 10.823], [5.97, 8.314, 10.752], [5.988, 9.782, 8.879], [4.058, 5.56, 12.79], [4.017, 6.991, 14.818], [6.014, 8.423, 14.915], [5.92, 9.645, 12.805], [7.996, 0.054, 16.881], [7.999, 1.513, 18.845], [1.996, 2.937, 18.856], [2.008, 4.296, 16.835], [7.995, 0.1, 20.839], [7.994, 1.516, 22.832], [2.004, 2.926, 22.847], [2.005, 4.337, 20.853], [7.992, 0.099, 24.824], [7.993, 1.512, 26.815], [1.999, 2.925, 26.831], [2.001, 4.342, 24.839], [7.991, 0.13, 28.822], [7.981, 1.45, 30.875], [1.988, 2.885, 30.804], [1.997, 4.337, 28.826], [7.996, 5.722, 16.84], [7.998, 7.166, 18.826], [1.998, 8.591, 18.837], [2.003, 9.93, 16.793], [7.996, 5.746, 20.821], [7.993, 7.162, 22.819], [2.004, 8.573, 22.837], [2.004, 9.989, 20.841], [7.992, 5.753, 24.82], [7.991, 7.165, 26.816], [1.999, 8.58, 26.84], [2.0, 9.986, 24.836], [7.988, 5.754, 28.807], [7.97, 7.092, 30.842], [1.99, 8.5, 30.792], [1.992, 9.997, 28.843], [4.003, 0.035, 16.858], [4.0, 1.528, 18.811], [6.008, 2.933, 18.815], [5.994, 4.298, 16.78], [4.002, 0.105, 20.815], [4.0, 1.512, 22.823], [5.996, 2.928, 22.837], [5.998, 4.333, 20.827], [3.998, 0.099, 24.824], [3.993, 1.509, 26.825], [5.992, 2.92, 26.849], [5.994, 4.337, 24.844], [3.99, 0.122, 28.84], [4.001, 1.47, 30.886], [5.997, 2.895, 30.844], [5.99, 4.343, 28.851], [4.002, 5.692, 16.887], [4.001, 7.185, 18.829], [6.006, 8.588, 18.848], [6.001, 9.94, 16.816], [4.002, 5.752, 20.819], [4.001, 7.16, 22.823], [5.996, 8.575, 22.844], [5.998, 9.989, 20.849], [3.999, 5.754, 24.825], [3.996, 7.165, 26.823], [5.993, 8.579, 26.85], [5.995, 9.986, 24.844], [3.994, 5.757, 28.819], [4.003, 7.103, 30.853], [5.988, 8.532, 30.802], [5.994, 10.014, 28.843]]}, "run_times": ["r²SCAN+rVV10 relaxation of a strained layer in VASP, 2 runs (4 to 32 atoms): 65 to 1,598 s each on 16 vCPUs (AMD EPYC, Intel Xeon).", "r²SCAN and HSE06 levels of a strained layer in VASP, 2 runs (4 to 32 atoms): 246 to 1,790 s each on 16 vCPUs (Intel Xeon).", "r²SCAN levels of a strained layer, without and with spin–orbit coupling, in VASP, 2 runs (4 to 32 atoms): 62 to 495 s each on 16 vCPUs (AMD EPYC, Intel Xeon).", "r²SCAN relaxation of the superlattice in VASP (128 atoms): 1,948 s on 60 vCPUs (Intel Xeon)."]}